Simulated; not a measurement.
{"formula": "KLiCrO4", "space_group": "Pna2_1", "property": "band gap", "method": {"name": "HSE06, without phonons or spin–orbit coupling, but for the values that name the coupling", "program": "dft", "known_error": "We have no test on chromates, and in our tests on 35 oxides of other early transition metals with wide gaps, HSE06 lay 1.0 eV above the measured edge of absorption on average."}, "notes": ["The chromate ion also absorbs light below this gap, by an excitation within the ion, so the gap is no edge of absorption.", "Coordinates of k are in the reciprocal axes of the conventional cell."], "values": {"band_gap_eV": 4.29, "gap_type": "direct", "valence_top_at": "zone-boundary point k = (0, 0, 0.5)", "conduction_bottom_at": "zone-boundary point k = (0, 0, 0.5)", "least_direct_gap_eV": 4.29, "band_gap_with_spin_orbit_eV": 4.29}, "structure": {"cell": {"a": 8.316, "b": 19.302, "c": 5.159}, "sites": [["K", "4a", 0.0213, 0.2356, 0], ["K", "4a", 0.1777, 0.5504, 0.5276], ["Li", "4a", 0.0029, 0.0566, 0.5439], ["Li", "4a", 0.193, 0.3444, 0.5428], ["Cr", "4a", 0.2026, 0.6768, 0.0438], ["Cr", "4a", 0.2171, 0.927, 0.5384], ["O", "4a", 0.0284, 0.6494, 0.1524], ["O", "4a", 0.0535, 0.9612, 0.6726], ["O", "4a", 0.1343, 0.4796, 0.0847], ["O", "4a", 0.1539, 0.1253, 0.6508], ["O", "4a", 0.1914, 0.9185, 0.2215], ["O", "4a", 0.2033, 0.6781, 0.7285], ["O", "4a", 0.2333, 0.7556, 0.1544], ["O", "4a", 0.2446, 0.352, 0.1712]], "relaxed_in": "r²SCAN", "starting_structure": "a measured one from the Crystallography Open Database"}, "ground_state": {"method": "r²SCAN", "program": "dft", "energy_above_hull_meV_per_atom": 0, "band_gap_eV": 3.12, "magnetic_order": "none"}, "notes_on_the_results": {"notes": ["The valence bands are as high at the zone-boundary point k = (0, 0.5, 0.5), to within 0.01 eV.", "Spin–orbit coupling doesn't change the gap in r²SCAN on this structure, and so is taken not to change HSE06's."]}, "run_times": {"this_property": ["HSE06 single point with band energies (56 atoms, 8 k-points, bands at 4 k-points): 57 s on 32 vCPUs (AMD EPYC).", "r²SCAN+SOC single point with band energies (56 atoms, 12 k-points, with a search for the band edges over many further k-points): 5.5 min on 16 vCPUs (AMD EPYC).", "Together these used 2.0 vCPU-hours.", "Of these, the runs added for a study of the band edges with spin–orbit coupling (methods run: r²SCAN+SOC) used 89 vCPU-minutes.", "A calculation may also rest on runs that weren't added for it."]}}